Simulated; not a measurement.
{"formula": "NaCeTeSe", "space_group": "R3m", "property": "band gap", "method": {"name": "HSE06, without phonons or spin–orbit coupling", "program": "dft", "known_error": "We have no test on such magnets, and in our tests on 44 magnetic insulators of 3d metals HSE06 missed the measured gap by 0.7 eV on average."}, "notes": ["Whether the gap is direct is judged in the zone of the magnetic cell, which is twice as large as the crystal's primitive cell and folds its bands.", "Spin–orbit coupling, which is left out, splits a partly filled f shell, and may change this gap markedly.", "The remaining notes are on the crystal's structure and ground state.", "r²SCAN leaves the 4f electron of trivalent Ce at the Fermi level, which can make an insulator a metal. A partly filled 4f shell has several states in r²SCAN, and a calculation can end in one that is up to 0.1 eV per atom above the lowest.", "r²SCAN+rVV10 can choose the wrong magnetic order, or give one to a crystal that really has none."], "caution": "The crystal's structure or ground state is in some doubt; see the notes after the results.", "structure": {"cell": {"a": 4.432, "c": 21.392}, "sites": [["Na", "3a", 0, 0, 0], ["Ce", "3a", 0, 0, 0.4889], ["Te", "3a", 0, 0, 0.2441], ["Se", "3a", 0, 0, 0.7498]], "relaxed_in": "r²SCAN+rVV10", "starting_structure": "a calculated one from the Alexandria database"}, "values": {"band_gap_eV": 2.28, "gap_type": "indirect", "least_direct_gap_eV": 2.4, "band_gap_with_spin_orbit_eV": null}, "ground_state": {"method": "r²SCAN+rVV10", "program": "dft", "energy_above_hull_meV_per_atom": 11, "band_gap_eV": 0.97, "band_gap_with_spin_orbit_eV": 0.9, "magnetic_order": "antiferromagnetic", "kind_of_order_is_decided_in_this_method": false}, "notes_on_the_results": {"notes": ["HSE06 with spin–orbit coupling isn't set up here for magnets. The change that the coupling makes in r²SCAN+rVV10 would leave a gap of 2.21 eV, but what it does to this partly filled shell there needn't hold in HSE06.", "The remaining notes are on the crystal's structure and ground state.", "The magnetic order is undecided, since the lowest states are too close to rank with confidence.", "The gap depends on the order: in r²SCAN+rVV10 and on the same k-points, another state, with a net moment of 1.0 μB per formula unit, has a gap that is 0.06 eV narrower."]}, "run_times": {"this_property": ["HSE06 single point with band energies (8 atoms, 36 k-points, bands at 4 k-points, spin-polarised): 8.3 min on 16 vCPUs (Intel Xeon)."]}}